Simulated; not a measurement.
{"formula": "Cd3BeS4", "space_group": "P-43m", "property": "self-trapping of a carrier as a small polaron", "of": {"carrier": "hole"}, "method": {"name": "r²SCAN supercell at one k-point, searched from several distortions in PBEsol, with the carrier's self-interaction avoided by taking its energy from an orbital of the distorted, neutral cell and its forces from a run with a twentieth of it, and corrected for the cell's size", "program": "VASP 6.6.1, with our DFT code for the permittivities, and pydefect 0.10.1 for the correction", "known_error": "In 34 cases in oxides and halides, of which only three were free holes, it agreed with measurement on whether a carrier traps itself."}, "notes": ["A starting distortion around a single atom was calculated for S and Cd, and for no other element. The valence-band top is mixed with Cd's 4d levels, which r²SCAN puts too high. That favours a free hole, so a hole that would trap itself may have been missed.", "The remaining notes are on the crystal's structure and ground state.", "The gap in r²SCAN is typically 20 to 30% too narrow, by our tests."], "structure": {"cell": {"a": 5.616}, "sites": [["Cd", "3c", 0, 0.5, 0.5], ["Be", "1a", 0, 0, 0], ["S", "4e", 0.2216, 0.2216, 0.2216]], "relaxed_in": "r²SCAN", "starting_structure": "a calculated one from the Alexandria database"}, "values": {"trapping_energy_eV": 0.0}, "ground_state": {"method": "r²SCAN", "program": "our DFT code", "energy_above_hull_meV_per_atom": 51, "magnetic_order": "none"}, "notes_on_the_results": {"notes": ["The supercell has 48 atoms, and its images lie 9.7 Å apart. In that cell, at one mean-value k-point, away from Γ, VASP relaxed four starting distortions with PBEsol, in which none bound the hole, and then the likeliest of them with r²SCAN. In r²SCAN, at that k-point, the undistorted cell's highest filled orbital is 80% on S and 20% on Cd, counting only what lies within spheres about the atoms.", "No self-trapped hole was found. Held on a single S (one with 1 Be and 3 Cd neighbours), it costs 0.24 eV more than a free hole at the valence-band top, and is on the verge of spreading out. So the trapping energy is given as 0. A large polaron, wider than the cell, isn't ruled out."]}, "run_times": {"this_property": ["Our DFT code, r²SCAN single point (8 atoms, 54 k-points): 6 s on 4 vCPUs (AMD EPYC).", "Our DFT code, r²SCAN DFPT Γ-point phonons, permittivity and Born charges with their ground state (8 atoms, 5×5×5 k-mesh, further k-points of its own for the field's response): 24 s on 16 vCPUs (AMD EPYC).", "pydefect, finite-size charge corrections, 3 runs: 2 s each on 4 vCPUs (AMD EPYC), summing to 6 s."]}}